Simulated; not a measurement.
{"series": "Planar faults in L1₂ Cu3Au", "what_changes": "the fault or slip", "about": "These values are gathered from the members' own records, and the series may have further members that aren't given here. A pair of members is compared in the methods that have both. The methods disagree on it if two put it in opposite orders, each by more than any stated margin, and it's otherwise too close to tell if one is within that margin. Signs are counted likewise. A percentage is null where the mean size is within the margin. Agreement between methods doesn't show that they're right.", "quantities": [{"quantity": "the fault's energy, in mJ/m²", "methods_and_checks": [{"for": ["antiphase boundary on (0 0 1), with a shift of 1/2[1 1 0]", "antiphase boundary on (1 1 1), with a shift of 1/2[1 -1 0]", "complex stacking fault on (1 1 1), with a shift of 1/6[1 1 -2]", "superlattice extrinsic stacking fault on (1 1 1), with a shift of 1/3[-1 -1 2] on each of two neighbouring planes", "superlattice intrinsic stacking fault on (1 1 1), with a shift of 1/3[-1 -1 2]"], "about": "r²SCAN relaxed a member in the DFT code, with plane waves and PAW, and any other functional is a single point on that structure, scaled to its own volume but for HSE06 and TASK. This method missed its check against measurements. On 15 faults in eight ordered metals the median error was 41% (57 mJ/m²), 13 were too high, seven of them twofold or more, and only 52 of 75 pairs were in the right order."}, {"for": ["coherent twin boundary on (1 1 1)"], "about": "r²SCAN relaxed a member in the DFT code, with plane waves and PAW, and any other functional is a single point on that structure, scaled to its own volume but for HSE06 and TASK. Boundaries of this sort haven't been checked against measurements."}], "members": [{"member": "antiphase boundary on (0 0 1), with a shift of 1/2[1 1 0]", "r2SCAN": 26.7, "PBEsol": 36.9, "RPBE": 16.0, "LDA": 46.6}, {"member": "antiphase boundary on (1 1 1), with a shift of 1/2[1 -1 0]", "r2SCAN": 96.3, "PBEsol": 101.0, "RPBE": 72.9, "LDA": 113.0}, {"member": "coherent twin boundary on (1 1 1)", "r2SCAN": 30.1, "PBEsol": 36.0, "RPBE": 25.9, "LDA": 39.5}, {"member": "complex stacking fault on (1 1 1), with a shift of 1/6[1 1 -2]", "r2SCAN": 157.0, "PBEsol": 151.0, "RPBE": 120.0, "LDA": 165.0}, {"member": "superlattice extrinsic stacking fault on (1 1 1), with a shift of 1/3[-1 -1 2] on each of two neighbouring planes", "r2SCAN": 38.2, "PBEsol": 49.2, "RPBE": 33.8, "LDA": 52.6}, {"member": "superlattice intrinsic stacking fault on (1 1 1), with a shift of 1/3[-1 -1 2]", "r2SCAN": 57.5, "PBEsol": 69.0, "RPBE": 48.3, "LDA": 75.4}], "agreement": {"margin": 2.0, "all methods": {"on_each_member's_sign": {"agree": 6, "disagree": 0}, "on_each_pair's_order": {"agree": 14, "disagree": 1}}, "PBEsol against r2SCAN": {"on_each_member's_sign": {"agree": 6, "disagree": 0}, "on_each_pair's_order": {"agree": 14, "disagree": 0, "too_close_to_tell": 1}, "mean_difference": 6.22, "mean_absolute_difference_as_percent_of_the_mean_size": 12.1, "mean_absolute_difference_in_changes_between_members_as_percent_of_their_mean_size": 12.7}, "RPBE against r2SCAN": {"on_each_member's_sign": {"agree": 6, "disagree": 0}, "on_each_pair's_order": {"agree": 15, "disagree": 0}, "mean_difference": -14.8, "mean_absolute_difference_as_percent_of_the_mean_size": 21.9, "mean_absolute_difference_in_changes_between_members_as_percent_of_their_mean_size": 25.6}, "LDA against r2SCAN": {"on_each_member's_sign": {"agree": 6, "disagree": 0}, "on_each_pair's_order": {"agree": 14, "disagree": 1}, "mean_difference": 14.4, "mean_absolute_difference_as_percent_of_the_mean_size": 21.3, "mean_absolute_difference_in_changes_between_members_as_percent_of_their_mean_size": 10.0}}}]}